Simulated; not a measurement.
{"formula": "Sr2GaTaO6", "space_group": "I4/m", "property": "Seebeck coefficient against doping and temperature", "of": {"carriers": "electrons"}, "method": {"name": "Boltzmann equation at a constant relaxation time, on r²SCAN's bands with spin–orbit coupling", "program": "The DFT code and BoltzTraP2 26.3.1"}, "notes": ["BoltzTraP2 interpolated the bands from 189 k-points that symmetry leaves distinct, and misses further points near the edges by about 1 meV.", "Each mass is that of one parabolic band with as many electrons and the same conductivity or Seebeck coefficient.", "The values without an axis are for grains of all orientations side by side.", "While one sign of carrier conducts, the coefficient depends on how the relaxation time changes with energy, and not on its length. The second set of values has scattering in proportion to the density of states, which in doped crystals missed measurements by more, nearly always falling short, and sometimes had the wrong sign.", "Doping only moves the Fermi level in the static crystal's bands, which is crude at 10²¹ per cm³. Phonon drag and polarons are left out, and whether the crystal can be so doped or so heated isn't calculated.", "The remaining notes are on the crystal's structure and ground state.", "In a wide-gap oxide of Ti, V, Nb, Ta, Mo or W, the gap in r²SCAN is typically 0 to 15% below the measured edge of absorption, by our tests.", "With spin–orbit coupling a gap in r²SCAN is usually too narrow, so it needn't be nearer the real one than the gap without."], "caution": "Some of these results are doubtful; see the notes after them.", "values": {"net_doping_per_cm3": [1e+18, 1e+19, 1e+20, 1e+21], "seebeck_coefficient_microvolt_per_K": {"300 K": [-592, -396, -217, -93], "600 K": [-724, -527, -333, -165], "900 K": [-791, -593, -396, -211]}, "seebeck_coefficient_with_scattering_by_density_of_states_microvolt_per_K": {"300 K": [-493, -298, -125, -32], "600 K": [-617, -419, -228, -76], "900 K": [-692, -494, -298, -123]}, "seebeck_coefficient_by_axis_microvolt_per_K": {"a": {"300 K": [-601, -405, -227, -97], "600 K": [-733, -535, -341, -169], "900 K": [-797, -599, -402, -215]}, "c": {"300 K": [-582, -386, -206, -88], "600 K": [-714, -516, -323, -158], "900 K": [-783, -585, -388, -205]}}, "conductivity_over_relaxation_time_1e18_per_ohm_m_s": {"300 K": [0.016, 0.16, 1.5, 13], "600 K": [0.013, 0.13, 1.3, 11], "900 K": [0.01, 0.1, 1.0, 9.3]}, "conductivity_over_relaxation_time_by_axis_1e18_per_ohm_m_s": {"a": {"300 K": [0.013, 0.13, 1.2, 11], "600 K": [0.011, 0.11, 1.1, 9.8], "900 K": [0.009, 0.09, 0.89, 8.3]}, "c": {"300 K": [0.023, 0.23, 2.1, 16], "600 K": [0.017, 0.17, 1.6, 14], "900 K": [0.013, 0.13, 1.3, 11]}}, "fermi_level_above_the_conduction_band_bottom_eV": {"300 K": [-0.11, -0.04, 0.02, 0.13], "600 K": [-0.29, -0.17, -0.05, 0.1], "900 K": [-0.51, -0.33, -0.15, 0.05]}, "conductivity_mass_in_electron_masses": {"300 K": [1.8, 1.8, 1.9, 2.2], "600 K": [2.2, 2.2, 2.2, 2.5], "900 K": [2.7, 2.8, 2.8, 3.0]}, "seebeck_mass_in_electron_masses": {"300 K": [2.1, 2.2, 2.4, 3.3], "600 K": [3.0, 3.0, 3.1, 3.5], "900 K": [3.3, 3.4, 3.4, 3.5]}, "highest_power_factor_over_relaxation_time_1e10_W_per_m_K2_s": {"300 K": 11, "600 K": 30, "900 K": 41}, "doping_at_that_power_factor_per_cm3": {"300 K": 1e+21, "600 K": 1e+21, "900 K": 1e+21}, "seebeck_coefficient_at_that_power_factor_microvolt_per_K": {"300 K": -93, "600 K": -165, "900 K": -211}, "with_a_coefficient_of_at_least_100_microvolt_per_K": {"highest_power_factor_over_relaxation_time_1e10_W_per_m_K2_s": {"300 K": 11}, "doping_at_that_power_factor_per_cm3": {"300 K": 8e+20}, "seebeck_coefficient_at_that_power_factor_microvolt_per_K": {"300 K": -101}}, "gap_of_these_bands_eV": 4.5}, "structure": {"cell": {"a": 5.561, "c": 7.927}, "sites": [["Sr", "4d", 0, 0.5, 0.25], ["Ga", "2a", 0, 0, 0], ["Ta", "2b", 0, 0, 0.5], ["O", "4e", 0, 0, 0.2503], ["O", "8h", 0.2222, 0.2777, 0]], "relaxed_in": "r²SCAN", "starting_structure": "a measured one from the Crystallography Open Database"}, "ground_state": {"method": "r²SCAN", "program": "dft", "energy_above_hull_meV_per_atom": 0, "magnetic_order": "none"}, "notes_on_the_results": {"notes": ["The bands have a gap of 4.50 eV, against a gap of 4.61 eV without spin–orbit coupling.", "Within 0.3 eV of their bottom, the conduction bands have minima at Γ (one valley) and at Γ (one valley, 0.05 eV higher).", "The highest power factor is sought among the dopings of 10¹⁷ to 10²¹ per cm³ that give the coefficient the carriers' own sign, and leave the Fermi level within 0.5 eV of the gap. At 300, 600 and 900 K it is still rising at one of those limits. At 300 K its coefficient is under 100 μV/K in size, so the carriers' own conduction of heat would leave a poor thermoelectric."], "on_the_method": {"known_error": "In our only tests with gaps over 1 eV in r²SCAN, on three oxides and TiCoSb, whose gaps reach 2.2 eV, it fell short of all 14 measured coefficients, typically by a third."}}, "run_times": {"this_property": ["r²SCAN+SOC single point with band energies, 2 runs (10 atoms, 4×4×4 k-mesh): 13 s (bands at 48 k-points) and 18 s (bands at 165 k-points) on 16 vCPUs (AMD EPYC).", "BoltzTraP2, band interpolation and Boltzmann transport (10 atoms, 12 bands, 189 irreducible k-points): 13 s on 4 vCPUs (Intel Xeon).", "BoltzTraP2, band interpolation and search for valleys (10 atoms, 12 bands, 189 irreducible k-points): 3 s on 4 vCPUs (Intel Xeon).", "Together these used 9.3 vCPU-minutes."]}}